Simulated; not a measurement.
{"material": "amorphous Zr₆₇Ti₂₁Hf₁₂ oxide", "nominal_atomic_percent": {"Hf": 4.0, "O": 66.67, "Ti": 7.0, "Zr": 22.33}, "how_its_cells_were_made": "The learned potential PET-MAD-S 1.6 cooled 6 melts of about 100 atoms (starting temperature 3400 to 3900 K) at 75 to 240 K/ps, with its pressure corrected to DFT's, to 45% of their starting temperature, and then to 300 K in a few ps. VASP, in r²SCAN+rVV10 without spin, then relaxed each glass's atoms and volume at 0 K. Springs kept the hot anions from pairing. So fast a quench leaves more disorder than a real glass has, and the composition may really crystallise or unmix.", "cell": "Number 6 of 6. One cell's values scatter about the glass's.", "atoms_in_the_cell": {"Hf": 4, "O": 68, "Ti": 7, "Zr": 23}, "structure": {"method": "A learned potential's quench, last relaxed in r²SCAN+rVV10 by our DFT code.", "cubic_cell_side_angstrom": 10.799, "positions_angstrom": {"Hf": [[6.93, 7.58, 5.62], [2.73, 1.24, 7.02], [6.02, 10.49, 7.73], [9.3, 10.61, 6.74]], "O": [[7.83, 9.64, 7.97], [3.65, 2.3, 2.31], [1.22, 9.72, 10.75], [3.59, 9.11, 0.76], [1.77, 7.02, 1.05], [6.22, 9.28, 4.64], [5.29, 0.82, 3.42], [6.29, 3.38, 6.95], [5.78, 9.97, 9.7], [10.01, 1.09, 1.06], [10.34, 9.73, 8.19], [3.44, 0.71, 0.03], [6.93, 9.03, 0.9], [0.04, 2.41, 3.26], [1.41, 8.04, 3.89], [1.08, 2.01, 10.63], [8.61, 4.02, 7.69], [3.04, 5.73, 3.36], [8.7, 8.92, 5.64], [10.65, 10.34, 5.01], [6.37, 4.39, 1.9], [0.46, 5.41, 3.48], [5.11, 4.1, 4.43], [8.9, 10.05, 10.44], [10.57, 7.14, 8.34], [4.52, 1.01, 8.11], [10.78, 5.18, 0.69], [4.86, 2.86, 0.21], [1.64, 0.25, 2.48], [3.02, 3.07, 9.37], [10.69, 9.28, 2.22], [4.99, 7.19, 4.53], [0.31, 4.76, 8.71], [9.51, 1.34, 8.49], [6.85, 3.93, 9.7], [2.84, 7.87, 6.25], [5.78, 6.1, 6.63], [8.19, 6.78, 7.2], [8.19, 6.21, 9.74], [3.47, 9.57, 3.35], [1.12, 2.5, 7.22], [3.67, 3.03, 6.83], [9.99, 7.81, 10.76], [9.0, 4.04, 2.16], [7.26, 0.7, 6.18], [6.85, 1.15, 1.17], [1.92, 3.83, 1.41], [9.56, 1.76, 5.83], [9.34, 7.62, 3.43], [10.72, 7.02, 5.7], [5.1, 6.78, 1.44], [3.24, 5.47, 6.43], [9.17, 3.27, 10.51], [6.94, 1.39, 9.15], [3.61, 8.59, 9.09], [2.45, 6.13, 8.97], [4.73, 4.81, 8.39], [1.87, 0.2, 8.58], [7.34, 2.3, 3.9], [8.51, 10.31, 2.93], [8.21, 6.51, 1.67], [2.03, 1.76, 5.0], [3.78, 0.07, 5.69], [7.26, 6.12, 4.25], [0.91, 4.76, 6.13], [9.27, 4.35, 5.18], [5.71, 7.03, 9.22], [5.39, 8.71, 6.93]], "Ti": [[7.17, 10.75, 10.68], [2.94, 2.38, 0.39], [10.4, 8.5, 4.63], [2.83, 10.05, 9.91], [8.39, 2.69, 9.02], [1.67, 5.5, 2.1], [4.82, 4.36, 6.17]], "Zr": [[0.65, 6.42, 10.07], [2.18, 4.27, 7.95], [5.2, 8.18, 0.06], [4.03, 6.99, 7.89], [9.03, 8.26, 8.96], [3.22, 0.83, 3.64], [6.83, 5.52, 8.35], [10.41, 0.41, 2.9], [10.78, 0.37, 9.89], [7.95, 4.86, 0.55], [5.69, 2.48, 2.13], [10.0, 5.57, 7.16], [4.12, 8.93, 5.12], [5.31, 5.82, 3.15], [1.96, 8.99, 2.0], [1.86, 6.38, 5.05], [0.37, 2.9, 5.31], [5.09, 2.85, 9.0], [10.71, 3.09, 1.23], [7.85, 2.89, 5.68], [9.11, 5.57, 3.43], [7.03, 0.18, 4.08], [8.87, 8.49, 1.55]]}}, "density": {"method": "The volume that VASP's r²SCAN+rVV10 gave after the learned potential's quench.", "known_error": "It was 4% from the measured density (root mean square) in 45 oxide glasses and dense films.", "g_per_cm3": 5.58}, "thermal_conductivity": {"method": "Calculated by the harmonic theory of Allen and Feldman, in r²SCAN+rVV10 without spin, by our plane-wave PAW DFT code. That relaxed the cell's atoms again at its volume, to 0.003 eV/Å, and found its force constants by perturbation theory, at 500 eV and Γ. They were interpolated to 4×4×4 wavevectors, with the long-ranged forces of the Born charges. A mode's diffusivity sums its couplings to the others by the heat flux, and we gave that sum's delta function a Gaussian's standard deviation of 1.1 meV, which is four spacings of the lower half of the modes. The modes have Bose–Einstein statistics, and the structure is frozen at every temperature. Anharmonicity, the long free paths of sound waves, any electrons' heat and a film's interfaces are left out.", "known_error": "It usually reads low, and it failed its check on films. For about 55 bulk oxide glasses at room temperature, it gave a median 0.8 of the measured value, and 0.65 to 1.1 for eight in ten. About a quarter of those were measured as diffusivities, which we multiplied by our own heat capacities. For 19 oxide and nitride films the median was 0.8 too, but that range was 0.5 to 1.6, and it predicted the changes between one laboratory's films no better than assuming none. In–Zn and In–Ga–Zn oxides read 0.45 to 0.75, and no oxide of Hf or Zr could be checked. Other temperatures are nearly unchecked, and the cold values can be much lower still, as Si₃N₄'s was at 100 K.", "at_300_k_w_per_m_k": 1.05, "along_x_y_and_z_at_300_k_w_per_m_k": [1.03, 1.1, 1.03], "by_temperature_w_per_m_k": {"100 K": 0.485, "150 K": 0.703, "200 K": 0.862, "250 K": 0.974, "300 K": 1.05, "400 K": 1.15, "500 K": 1.21, "600 K": 1.24}}, "dielectric_response": {"method": "Perturbation theory in r²SCAN+rVV10 by our DFT code, on a shifted 2×2×2 mesh, with the ions' part from the harmonic modes at Γ. One soft mode can dominate that part in a cell.", "known_error": "These weren't themselves checked against measurements. In 356 oxide cells both constants were a median 2% above those of a method in VASP, whose static constant erred by about 25% against measured oxides. That one was 1.6 to 1.8 times too high for five of nine films with much La or Zr, and only 0.4 to 0.6 of the four highest measured constants, those of Nb₂O₅, SrTa₂O₆, LaLuO₃ and a bismuth borate.", "electronic_dielectric_constant": 4.77, "static_dielectric_constant": 22.1, "mean_born_charges_e": {"Hf": 5.16, "O": -2.58, "Ti": 4.83, "Zr": 5.25}}, "notes_on_the_results": {"remarks": ["1 of the 6 melts showed Bragg peaks at first, and ended amorphous only when cooled again, faster."]}, "run_times": ["r²SCAN+rVV10 relaxation, perturbation theory with a field and Allen–Feldman sums in our DFT code (102 atoms): 725 s on 16 vCPUs (AMD EPYC)."]}